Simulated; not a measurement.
{"formula": "CaFeSn3", "space_group": "I4mm", "property": "orbital make-up of the electronic states", "method": {"name": "r²SCAN, with Löwdin's projections of the states", "program": "our DFT code", "known_error": "In our tests on 61 crystals, our DFT code and VASP agreed within 0.05 eV on a centre and 1 point on a share nine times in ten, but another choice of orbitals often changes a share by 10 to 60% of itself, and typically moves a centre by 0.1 eV, or by 0.3 for an early metal's d and 0.7 for a metal's p."}, "notes": ["Our DFT code projects the states on free atoms' orbitals, made orthogonal by Löwdin's method, and our own script averages over energy, so counts and shares are approximate.", "A shell's centre is the mean energy of the middle 80% of its filled states, over all its element's atoms, and its marks are the means around their 10% and 90% points. Its count includes its share of the bonds, so a formally empty shell has one too.", "Energies are from the Fermi level, and states are counted down to −12 eV, or −17 for Sn 5s and Sn 5p. A shell may have gaps between its marks, so its centre is a mean and needn't be a level. Weight in a distant band can pull a mark far out, and the centre too.", "Densities of states are of both spins, and are converged to about 5%, except beside narrow peaks and in dips. Those at the Fermi level are averaged over about 0.1 eV, so beside a steep edge they take in its tail.", "The rest of the states lies in shells that aren't named, such as most elements' outer s, or in no orbital, as between the atoms. Most metals' empty p shells aren't projected on, so their neighbours' counts and shares take in part of that weight.", "The empty d shell of Ca is projected on for the shares, and not for the counts.", "The d shell of Ca is wide enough to take in part of the neighbours' states, so its weight at the Fermi level can be too high.", "These states are calculated without spin–orbit coupling, which would split Sn 5p.", "The remaining notes are on the crystal's structure and ground state.", "r²SCAN puts the magnetic metals Cr, Fe and Co too low in energy beside many of their compounds, so one that has been made can seem unstable, most of all where that element is among its competing phases. r²SCAN puts grey tin, the reference for Sn, about 0.1 eV per atom too far below white tin, the metal (against the real difference in Mehl et al., arXiv:2010.07168). So a metal's formation energy can be about 0.1 eV too high for each Sn atom, as our fit to measured intermetallics also finds, with a wide scatter. That changes its energy above the hull only where elemental Sn is a competing phase.", "r²SCAN can give a metal moments that are too large, or that the real one lacks, and can choose the wrong order."], "structure": {"cell": {"a": 4.782, "c": 10.851}, "sites": [["Ca", "2a", 0, 0, 0], ["Fe", "2a", 0, 0, 0.3224], ["Sn", "2a", 0, 0, 0.551], ["Sn", "4b", 0, 0.5, 0.2417]], "relaxed_in": "r²SCAN", "starting_structure": "a guess, made by putting other elements into a known structure and scaling its cell"}, "values": {"filled_shells": {"Fe 3d": {"electrons_per_atom": 6.9, "centre_eV": -2.25, "lower_mark_eV": -3.6, "upper_mark_eV": -0.5}, "Sn 5s": {"electrons_per_atom": 1.6, "centre_eV": -7.23, "lower_mark_eV": -9.8, "upper_mark_eV": -2.7}, "Sn 5p": {"electrons_per_atom": 2.9, "centre_eV": -2.81, "lower_mark_eV": -6.9, "upper_mark_eV": -0.6}}, "states_at_the_fermi_level_per_eV_per_atom": 0.51, "mean_states_per_eV_per_atom_in_ranges_from_the_fermi_level": {"−1.5 to 0 eV": 0.68, "−0.3 to 0 eV": 0.53, "0 to 0.3 eV": 0.59, "0 to 1.5 eV": 0.51}, "shares_at_the_fermi_level_percent": {"Sn 5p": 41, "Fe 3d": 35, "Ca 3d": 11, "Sn 5s": 7, "the rest": 6}, "states_at_the_fermi_level_per_eV_per_atom_of_its_element": {"Ca 3d": 0.29, "Fe 3d": 0.89, "Sn 5s": 0.055, "Sn 5p": 0.35}}, "ground_state": {"method": "r²SCAN", "program": "our DFT code", "energy_above_hull_meV_per_atom": 213, "magnetic_order": "ferromagnetic"}, "notes_on_the_results": {"notes": ["Within 1.5 eV of the Fermi level the density of states, per eV and atom and averaged over about 0.1 eV, is highest (0.99) at −0.70 eV. It stays above half of that from −1.43 to +0.38 eV. Within 1.5 eV of the Fermi level it is lowest (0.30) at +0.55 eV."]}, "run_times": {"this_property": ["Our DFT code, r²SCAN single point with density of states, 2 runs (5 atoms, 8×8×8 k-mesh, 15×15×15 k-mesh for the density of states, spin-polarised): 42 to 49 s each on 16 vCPUs (AMD EPYC).", "Of these, the runs added for the analysis of the shells (methods run: r²SCAN) used 11 vCPU-minutes.", "Of these, the runs added for the analysis of the Fermi level (methods run: r²SCAN) used 13 vCPU-minutes.", "A calculation may also rest on runs that weren't added for it."]}}